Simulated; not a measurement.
{"material": "amorphous Sc₀.₆Ti₀.₄O₁.₂₄N₀.₃₁ on GaN", "family": "amorphous insulators on GaN and silicon carbide", "design": {"channel": "GaN", "host": "Sc", "guest": "Ti", "share": 0.4, "nitrogen": 0.2}, "what": "one cell of amorphous Sc₀.₆Ti₀.₄O₁.₂₄N₀.₃₁", "formula": "Sc25Ti17N13O52", "method": "Quenched from the melt with the learned potential PET-MAD, which also gave the vibrations, and relaxed with its cell in r²SCAN (our DFT code). The gap with vibrations is from one snapshot, so its difference from the gap at rest is noisy. A gap is at Γ. It passes over one filled level for every 20 anions, and up to as many empty ones that are spread over fewer than ten atoms. The optical permittivity is from r²SCAN in VASP.", "check_against_measurements": {"summary": "Barriers for holes were compared with 18 photoemission values from three groups, mostly of simple oxides on GaN. A change of insulator within one group's values was 0.63 eV off, against 1.03 eV for predicting no change, but among the metal oxides alone it was hardly better than predicting no change. Barriers for electrons failed the same check (1.6 eV off, no better than no change), and oxynitrides, the interface's own dipole and the other properties are unchecked.", "properties": {"barrier for holes": {"bar": "missed, with an error in a change of 0.63 eV, where 0.5 was allowed and predicting no change gives 1.03", "least_change_taken_as_resolved": "0.65 eV"}}, "failed": {"barrier for electrons": "an error in a change of 1.63 eV, against a bar of 0.50 and 1.60 for predicting no change"}}, "known_limit": "Against 12 measured cases on GaN and SiC, ten of this method's conduction edges were within about 0.8 eV, as often high as low. MgO's was about 3 eV too low, and that of an oxide of Al and Ti 1.5 eV too high. So a change in the barrier for electrons between insulators was no better than predicting none.", "caveats": ["By our own rule, a cell is partly crystallised if its cations' strongest Bragg peak is over half a perfect crystal's. Glassy ones have 0.15 to 0.4 of it, and some lie between.", "The hybrid's gaps of these glasses can miss those of real films by about 2 eV either way. Silica's is 9.9 eV against a measured 8.9 (Afanas'ev and Stesmans, 2000), and MgO's barriers on GaN are 2.3 eV for holes and 0.1 for electrons, against a measured 1.2 and 2.8 (Supardan and colleagues, 2019)."], "quench_ps": 13.8, "partly_crystallised": false, "density_g_cm3": 3.696, "optical_permittivity_zz": 4.931, "gap_ev": {"r2scan": 2.789, "hse06": 3.786, "dielectric_dependent_pbe0": 4.148, "dielectric_dependent_pbe0_with_vibrations": 4.098}, "cations": {"Sc": {"anions_around": 5.96, "median_bond_angstrom": 2.138}, "Ti": {"anions_around": 5.0, "median_bond_angstrom": 1.916}}, "largest_force_left_ev_angstrom": 0.027, "structure_from_learned_potential": {"lattice_angstrom": [[10.986, 0.0, 0.0], [0.0, 10.986, 0.0], [0.0, 0.0, 10.986]], "sites_fractional": [["O", 0.2512, 0.5377, 0.9835], ["O", 0.7215, 0.3429, 0.281], ["O", 0.642, 0.4174, 0.7011], ["O", 0.2181, 0.3077, 0.1391], ["O", 0.4881, 0.4359, 0.153], ["O", 0.4541, 0.6557, 0.065], ["Ti", 0.1914, 0.6874, 0.8638], ["Ti", 0.719, 0.5636, 0.797], ["Sc", 0.6544, 0.0374, 0.1589], ["O", 0.5611, 0.2047, 0.8243], ["Sc", 0.3069, 0.5584, 0.652], ["O", 0.7042, 0.7505, 0.4285], ["N", 0.947, 0.721, 0.4838], ["Ti", 0.0778, 0.2071, 0.8119], ["Ti", 0.657, 0.2456, 0.9649], ["O", 0.7205, 0.9623, 0.5985], ["Sc", 0.8865, 0.0642, 0.0137], ["Ti", 0.852, 0.7057, 0.3504], ["O", 0.5647, 0.4298, 0.4729], ["O", 0.4054, 0.4541, 0.7671], ["Sc", 0.2822, 0.9841, 0.6899], ["Sc", 0.5108, 0.7513, 0.7199], ["Sc", 0.7978, 0.7938, 0.5931], ["O", 0.8968, 0.4498, 0.5567], ["N", 0.8655, 0.4364, 0.7927], ["N", 0.8149, 0.6719, 0.8759], ["Sc", 0.3591, 0.8087, 0.4711], ["O", 0.8767, 0.4976, 0.0854], ["O", 0.8, 0.2623, 0.471], ["N", 0.28, 0.4986, 0.2981], ["Sc", 0.9884, 0.8658, 0.8763], ["O", 0.8225, 0.5424, 0.3215], ["O", 0.2596, 0.8349, 0.0859], ["O", 0.3149, 0.3964, 0.55], ["Ti", 0.1322, 0.023, 0.4379], ["N", 0.1141, 0.6131, 0.735], ["Sc", 0.241, 0.9879, 0.9829], ["N", 0.9668, 0.0269, 0.4583], ["O", 0.6982, 0.67, 0.1151], ["Sc", 0.7799, 0.3241, 0.6474], ["N", 0.0981, 0.3374, 0.6854], ["O", 0.388, 0.7476, 0.2813], ["O", 0.386, 0.3182, 0.9638], ["Ti", 0.6109, 0.2619, 0.3917], ["Sc", 0.8878, 0.678, 0.0525], ["Sc", 0.1476, 0.3231, 0.3077], ["Sc", 0.8575, 0.1265, 0.3472], ["O", 0.8342, 0.0499, 0.184], ["O", 0.0519, 0.4583, 0.3865], ["O", 0.7024, 0.0674, 0.9554], ["Ti", 0.4465, 0.4514, 0.3169], ["O", 0.5752, 0.6346, 0.8616], ["Sc", 0.9264, 0.0453, 0.6419], ["Ti", 0.5438, 0.7228, 0.1881], ["O", 0.2144, 0.1781, 0.9032], ["O", 0.5823, 0.2015, 0.1019], ["O", 0.8274, 0.2497, 0.9988], ["O", 0.6583, 0.0943, 0.3452], ["N", 0.4558, 0.2776, 0.3259], ["O", 0.3432, 0.6943, 0.7867], ["O", 0.9433, 0.8667, 0.694], ["O", 0.5735, 0.1905, 0.5513], ["Sc", 0.6931, 0.4853, 0.168], ["Sc", 0.4871, 0.3438, 0.6377], ["O", 0.2188, 0.6608, 0.5086], ["O", 0.4458, 0.9053, 0.6206], ["O", 0.6541, 0.4199, 0.9711], ["O", 0.1747, 0.8652, 0.8202], ["Ti", 0.8806, 0.3934, 0.3858], ["O", 0.3781, 0.0161, 0.8549], ["Sc", 0.6609, 0.0469, 0.7712], ["Ti", 0.222, 0.2614, 0.5898], ["O", 0.3483, 0.0766, 0.1086], ["O", 0.0582, 0.7233, 0.9816], ["Ti", 0.8976, 0.3953, 0.9569], ["O", 0.9138, 0.7804, 0.2124], ["N", 0.2034, 0.903, 0.5399], ["O", 0.7996, 0.1584, 0.7161], ["Ti", 0.3882, 0.1808, 0.8417], ["Ti", 0.1567, 0.5869, 0.3706], ["O", 0.0607, 0.9781, 0.034], ["N", 0.3498, 0.1871, 0.6805], ["Sc", 0.6751, 0.7914, 0.9551], ["O", 0.9757, 0.0746, 0.8401], ["Sc", 0.0816, 0.8543, 0.1714], ["O", 0.4345, 0.9588, 0.3869], ["O", 0.1889, 0.1947, 0.4331], ["O", 0.1216, 0.1062, 0.6618], ["O", 0.8414, 0.8794, 0.985], ["O", 0.9677, 0.2708, 0.2982], ["Sc", 0.0851, 0.7682, 0.5997], ["Sc", 0.3724, 0.931, 0.2178], ["Ti", 0.2147, 0.3662, 0.9874], ["Sc", 0.4083, 0.2474, 0.1452], ["O", 0.5716, 0.5864, 0.3107], ["Sc", 0.4655, 0.5036, 0.9426], ["N", 0.5576, 0.8829, 0.1408], ["Ti", 0.9996, 0.475, 0.6924], ["O", 0.6176, 0.8732, 0.8072], ["O", 0.1317, 0.6863, 0.2426], ["O", 0.1757, 0.9601, 0.2879], ["Ti", 0.6008, 0.6046, 0.4883], ["Sc", 0.2879, 0.6508, 0.1466], ["O", 0.6867, 0.6558, 0.646], ["Sc", 0.5681, 0.0132, 0.4964], ["N", 0.4605, 0.6567, 0.5517], ["N", 0.0564, 0.345, 0.931]]}, "structure_after_r2scan": {"lattice_angstrom": [[11.015, -0.146, 0.046], [-0.146, 10.881, 0.025], [0.046, 0.025, 11.067]], "sites_fractional": [["O", 0.2518, 0.5363, 0.984], ["O", 0.7212, 0.3434, 0.2826], ["O", 0.6427, 0.4205, 0.6958], ["O", 0.2175, 0.3044, 0.1395], ["O", 0.4927, 0.4375, 0.1519], ["O", 0.4521, 0.6581, 0.0638], ["Ti", 0.1891, 0.689, 0.8624], ["Ti", 0.7164, 0.562, 0.8019], ["Sc", 0.6531, 0.0429, 0.1598], ["O", 0.5622, 0.2057, 0.8232], ["Sc", 0.3041, 0.5558, 0.6536], ["O", 0.7055, 0.7521, 0.4324], ["N", 0.9447, 0.7237, 0.4852], ["Ti", 0.0791, 0.204, 0.8122], ["Ti", 0.6584, 0.2472, 0.9622], ["O", 0.7213, 0.9639, 0.6], ["Sc", 0.8868, 0.0625, 0.0147], ["Ti", 0.8518, 0.709, 0.3529], ["O", 0.565, 0.4289, 0.4717], ["O", 0.4058, 0.4546, 0.7672], ["Sc", 0.2831, 0.9835, 0.6909], ["Sc", 0.5108, 0.7498, 0.7199], ["Sc", 0.7969, 0.7951, 0.5953], ["O", 0.8993, 0.4503, 0.5569], ["N", 0.8655, 0.4367, 0.7928], ["N", 0.8144, 0.6758, 0.8724], ["Sc", 0.359, 0.8087, 0.4726], ["O", 0.8732, 0.4983, 0.0829], ["O", 0.8017, 0.261, 0.4709], ["N", 0.2824, 0.4943, 0.2958], ["Sc", 0.9861, 0.8646, 0.8741], ["O", 0.8255, 0.5437, 0.3233], ["O", 0.2591, 0.8337, 0.086], ["O", 0.3169, 0.3961, 0.5504], ["Ti", 0.1332, 0.0212, 0.4358], ["N", 0.1122, 0.6134, 0.7348], ["Sc", 0.2419, 0.9891, 0.9849], ["N", 0.968, 0.0261, 0.4579], ["O", 0.6956, 0.6696, 0.1131], ["Sc", 0.7782, 0.3238, 0.6454], ["N", 0.0996, 0.3366, 0.6846], ["O", 0.3862, 0.7451, 0.28], ["O", 0.3853, 0.3194, 0.9641], ["Ti", 0.6101, 0.2622, 0.3917], ["Sc", 0.8839, 0.6811, 0.052], ["Sc", 0.1463, 0.3213, 0.3068], ["Sc", 0.8563, 0.1245, 0.3487], ["O", 0.832, 0.0536, 0.1841], ["O", 0.0555, 0.457, 0.3894], ["O", 0.7016, 0.067, 0.955], ["Ti", 0.4491, 0.451, 0.3164], ["O", 0.5743, 0.6366, 0.8634], ["Sc", 0.9271, 0.0461, 0.6412], ["Ti", 0.5417, 0.7218, 0.1883], ["O", 0.2144, 0.1774, 0.9035], ["O", 0.5826, 0.2058, 0.0996], ["O", 0.8268, 0.2504, 0.9987], ["O", 0.6575, 0.0946, 0.3461], ["N", 0.4565, 0.2765, 0.3245], ["O", 0.3416, 0.694, 0.7858], ["O", 0.9445, 0.8661, 0.6929], ["O", 0.5745, 0.1907, 0.5525], ["Sc", 0.6933, 0.4847, 0.1677], ["Sc", 0.4867, 0.3449, 0.6358], ["O", 0.2181, 0.6601, 0.5098], ["O", 0.4456, 0.9051, 0.6207], ["O", 0.6536, 0.4231, 0.9625], ["O", 0.1739, 0.8651, 0.8195], ["Ti", 0.8827, 0.3948, 0.3868], ["O", 0.3776, 0.0176, 0.855], ["Sc", 0.6603, 0.0489, 0.7716], ["Ti", 0.2209, 0.2595, 0.5899], ["O", 0.3502, 0.0759, 0.1092], ["O", 0.0563, 0.7217, 0.9805], ["Ti", 0.9011, 0.3958, 0.9554], ["O", 0.9153, 0.7797, 0.2118], ["N", 0.205, 0.9049, 0.5395], ["O", 0.8025, 0.1597, 0.7167], ["Ti", 0.3887, 0.1833, 0.8408], ["Ti", 0.1643, 0.5845, 0.3701], ["O", 0.0615, 0.9775, 0.0347], ["N", 0.3489, 0.1874, 0.6813], ["Sc", 0.6721, 0.7921, 0.9543], ["O", 0.974, 0.0707, 0.8409], ["Sc", 0.083, 0.8521, 0.1715], ["O", 0.4364, 0.9573, 0.3869], ["O", 0.1889, 0.1947, 0.4333], ["O", 0.1216, 0.1054, 0.6642], ["O", 0.8406, 0.8782, 0.9869], ["O", 0.9658, 0.2724, 0.2968], ["Sc", 0.0833, 0.7678, 0.5986], ["Sc", 0.3723, 0.9293, 0.2192], ["Ti", 0.2148, 0.3629, 0.9886], ["Sc", 0.4091, 0.2499, 0.1441], ["O", 0.5737, 0.5875, 0.3124], ["Sc", 0.4638, 0.5054, 0.9442], ["N", 0.5577, 0.8831, 0.1437], ["Ti", 0.0001, 0.4722, 0.6922], ["O", 0.616, 0.8741, 0.8078], ["O", 0.1327, 0.6826, 0.2431], ["O", 0.1773, 0.9584, 0.2874], ["Ti", 0.6009, 0.6046, 0.4924], ["Sc", 0.2855, 0.6508, 0.1423], ["O", 0.6827, 0.6573, 0.6491], ["Sc", 0.5696, 0.0119, 0.4981], ["N", 0.4601, 0.6548, 0.552], ["N", 0.0574, 0.3424, 0.9296]]}, "run_times": ["r²SCAN and HSE06 on the channel's crystal in our DFT code (4 atoms): 11 s on 16 vCPUs (Intel Xeon).", "melt, quench and vibrations of the glass with PET-MAD, 6 runs (107 atoms): 1,372 to 1,463 s each on 4 vCPUs (Intel Xeon).", "r²SCAN relaxation of the glass in our DFT code, 6 runs (107 atoms): 263 to 483 s each on 16 vCPUs (AMD EPYC, Intel Xeon).", "levels of the glass in our DFT code, once with HSE06 and twice with dielectric-dependent PBE0, 6 runs (107 atoms): 441 to 778 s each on 16 vCPUs (Intel Xeon).", "melt and quench of the insulator on the channel with PET-MAD, 10 runs (291 atoms): 574 to 1,604 s each on 16 vCPUs (AMD EPYC, Intel Xeon).", "r²SCAN relaxation of the stack in our DFT code, 10 runs (381 atoms): 339 to 1,363 s each on 16 vCPUs (Intel Xeon)."]}